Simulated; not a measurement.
{"material": "amorphous Si₇₀Zn₃₀ oxide", "nominal_atomic_percent": {"O": 62.96, "Si": 25.93, "Zn": 11.11}, "how_its_cells_were_made": "The learned potential PET-MAD-S 1.6 cooled 6 melts of about 100 atoms (starting temperature 3900 to 4500 K) at 85 to 99 K/ps, with its pressure corrected to DFT's, to 45% of their starting temperature, and then to 300 K in a few ps. VASP, in r²SCAN+rVV10 without spin, then relaxed each glass's atoms and volume at 0 K. Springs kept the hot anions from pairing. So fast a quench leaves more disorder than a real glass has, and the composition may really crystallise or unmix.", "cell": "Number 2 of 6. One cell's values scatter about the glass's.", "atoms_in_the_cell": {"O": 63, "Si": 26, "Zn": 11}, "structure": {"method": "A learned potential's quench, last relaxed in r²SCAN+rVV10 by our DFT code.", "cubic_cell_side_angstrom": 11.178, "positions_angstrom": {"O": [[5.74, 3.57, 10.76], [5.89, 5.77, 1.06], [6.75, 4.18, 7.64], [10.61, 4.96, 0.71], [4.19, 5.57, 10.24], [7.92, 9.34, 0.34], [6.75, 6.49, 3.47], [0.89, 10.45, 7.28], [8.66, 6.38, 1.7], [4.19, 2.57, 1.51], [6.67, 1.65, 8.62], [0.05, 0.65, 9.28], [1.81, 4.28, 5.75], [11.16, 2.4, 4.96], [10.72, 2.39, 2.37], [8.72, 1.82, 4.02], [1.52, 0.81, 1.95], [5.54, 8.78, 5.24], [7.9, 6.62, 7.28], [4.28, 6.97, 2.84], [9.45, 2.38, 8.26], [3.35, 9.87, 0.66], [3.57, 2.19, 10.12], [11.11, 4.75, 3.91], [1.42, 3.21, 0.67], [2.53, 4.12, 8.65], [1.22, 9.48, 3.06], [6.79, 5.8, 9.74], [6.53, 0.34, 4.26], [4.52, 0.04, 5.92], [2.4, 10.57, 9.46], [5.96, 9.66, 2.11], [4.49, 2.81, 7.7], [2.18, 1.55, 7.98], [8.69, 3.08, 10.7], [0.09, 6.55, 7.82], [6.23, 9.74, 7.45], [10.27, 8.89, 6.12], [4.08, 8.57, 9.62], [1.64, 8.31, 10.66], [10.94, 10.11, 1.06], [4.49, 2.0, 4.11], [1.59, 5.55, 10.55], [0.75, 7.05, 4.9], [8.21, 8.68, 2.96], [8.63, 0.2, 9.72], [11.14, 6.92, 2.31], [10.28, 9.07, 8.81], [5.74, 1.02, 0.02], [10.32, 7.51, 11.07], [11.12, 3.67, 9.71], [9.52, 11.12, 7.34], [9.03, 4.92, 8.76], [3.67, 8.98, 7.09], [10.71, 0.12, 3.6], [5.09, 4.43, 3.18], [6.59, 2.33, 2.56], [2.71, 6.73, 8.38], [8.04, 0.08, 2.14], [6.29, 2.12, 6.06], [5.2, 6.91, 7.72], [1.88, 3.12, 3.29], [9.36, 6.69, 4.22]], "Si": [[0.48, 10.77, 2.35], [0.61, 4.31, 11.0], [8.22, 7.07, 3.09], [2.8, 5.49, 9.46], [7.54, 5.41, 8.35], [1.42, 0.22, 8.51], [2.87, 9.34, 10.41], [1.15, 2.39, 2.03], [4.96, 9.74, 6.43], [10.54, 9.83, 7.4], [7.49, 1.14, 3.23], [4.77, 2.33, 0.0], [3.18, 2.64, 8.6], [9.52, 3.53, 9.43], [5.06, 2.87, 2.86], [10.94, 6.33, 3.87], [5.69, 5.21, 10.75], [5.41, 1.14, 5.12], [7.58, 9.71, 1.83], [5.43, 5.91, 2.61], [10.29, 1.69, 3.78], [3.99, 7.79, 8.19], [6.09, 2.71, 7.56], [0.98, 3.65, 4.56], [9.72, 0.86, 8.69], [10.12, 6.44, 1.04]], "Zn": [[7.47, 1.7, 10.55], [0.42, 8.96, 4.71], [5.11, 8.53, 3.4], [1.27, 5.8, 6.63], [0.97, 8.46, 1.28], [6.48, 7.64, 6.55], [0.3, 7.5, 9.44], [7.19, 10.99, 8.38], [5.01, 10.62, 0.79], [9.64, 9.55, 10.75], [9.72, 7.13, 6.99]]}}, "density": {"method": "The volume that VASP's r²SCAN+rVV10 gave after the learned potential's quench.", "known_error": "It was 4% from the measured density (root mean square) in 45 oxide glasses and dense films.", "g_per_cm3": 2.92}, "thermal_conductivity": {"method": "Calculated by the harmonic theory of Allen and Feldman, in r²SCAN+rVV10 without spin, by our plane-wave PAW DFT code. That relaxed the cell's atoms again at its volume, to 0.003 eV/Å, and found its force constants by perturbation theory, at 500 eV and Γ. They were interpolated to 4×4×4 wavevectors, with the long-ranged forces of the Born charges. A mode's diffusivity sums its couplings to the others by the heat flux, and we gave that sum's delta function a Gaussian's standard deviation of 1.4 meV, which is four spacings of the lower half of the modes. The modes have Bose–Einstein statistics, and the structure is frozen at every temperature. Anharmonicity, the long free paths of sound waves, any electrons' heat and a film's interfaces are left out.", "known_error": "It usually reads low, and it failed its check on films. For about 55 bulk oxide glasses at room temperature, it gave a median 0.8 of the measured value, and 0.65 to 1.1 for eight in ten. About a quarter of those were measured as diffusivities, which we multiplied by our own heat capacities. For 19 oxide and nitride films the median was 0.8 too, but that range was 0.5 to 1.6, and it predicted the changes between one laboratory's films no better than assuming none. In–Zn and In–Ga–Zn oxides read 0.45 to 0.75, and no oxide of Hf or Zr could be checked. Other temperatures are nearly unchecked, and the cold values can be much lower still, as Si₃N₄'s was at 100 K.", "at_300_k_w_per_m_k": 0.65, "along_x_y_and_z_at_300_k_w_per_m_k": [0.605, 0.801, 0.544], "by_temperature_w_per_m_k": {"100 K": 0.36, "150 K": 0.473, "200 K": 0.55, "250 K": 0.607, "300 K": 0.65, "400 K": 0.711, "500 K": 0.75, "600 K": 0.775}}, "dielectric_response": {"method": "Perturbation theory in r²SCAN+rVV10 by our DFT code, on a shifted 2×2×2 mesh, with the ions' part from the harmonic modes at Γ. One soft mode can dominate that part in a cell.", "known_error": "These weren't themselves checked against measurements. In 356 oxide cells both constants were a median 2% above those of a method in VASP, whose static constant erred by about 25% against measured oxides. That one was 1.6 to 1.8 times too high for five of nine films with much La or Zr, and only 0.4 to 0.6 of the four highest measured constants, those of Nb₂O₅, SrTa₂O₆, LaLuO₃ and a bismuth borate.", "electronic_dielectric_constant": 2.45, "static_dielectric_constant": 5.76, "mean_born_charges_e": {"O": -1.64, "Si": 3.13, "Zn": 1.98}}, "run_times": ["r²SCAN+rVV10 relaxation, perturbation theory with a field and Allen–Feldman sums in our DFT code (100 atoms): 546 s on 16 vCPUs (AMD EPYC)."]}